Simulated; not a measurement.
{"formula": "Li4TbY3S8", "space_group": "R-3m", "property": "refractive index and optical absorption", "method": {"name": "r²SCAN by independent particles, moved to HSE06's gap, without excitons, local fields, phonons or spin–orbit coupling", "program": "our DFT code", "known_error": "We have no test with 4f electrons held in the core, and in our tests on 54 other crystals with direct gaps over 1.2 eV, it missed the refractive index measured below the gap by 3% on average."}, "notes": ["The 4f electrons of Tb are held in the core, so every transition from or to them is missing, and the real crystal can absorb light below these onsets.", "The onsets share the error of HSE06's gap. In our tests on six semiconductors with 4f electrons in the core, HSE06's gap was narrower than the measured one, mostly an edge of absorption, by 0.35 eV on average and by up to 0.6.", "The remaining notes are on the crystal's structure and ground state.", "Tb is calculated as trivalent, with its 4f electrons held in the core, so their moment and levels are left out. Its PAW file is pslibrary's, regenerated with an added f projector that was set by agreement with VASP.", "The gap in r²SCAN is usually too narrow, but the 4f levels that are left out, above all Pr's and Tb's, can really lie inside a wide gap, and make the real one narrower still."], "structure": {"cell": {"a": 7.826, "c": 18.527}, "sites": [["Li", "3a", 0, 0, 0], ["Li", "9e", 0.5, 0, 0], ["Tb", "3b", 0, 0, 0.5], ["Y", "9d", 0.5, 0, 0.5], ["S", "6c", 0, 0, 0.2499], ["S", "18h", 0.1662, 0.8338, 0.0833]], "relaxed_in": "r²SCAN", "starting_structure": "a calculated one from the Alexandria database"}, "values": {"refractive_index_at_long_wavelengths": 2.32, "electronic_permittivity": 5.37, "refractive_index_at_589_nm": 2.43, "refractive_index_at_589_nm_by_polarisation": {"across c": 2.47, "along c": 2.36}, "birefringence_at_long_wavelengths": 0.089, "birefringence_at_589_nm": 0.108, "abbe_number": 15, "onset_of_direct_absorption_at_1_per_μm_eV": 3.86, "onset_above_band_gap_eV": 0.98, "onset_of_direct_absorption_at_10_per_μm_eV": 3.92, "direct_absorption_at_589_nm_per_μm": 0, "efficiency_of_an_ideal_solar_cell_0.5_μm_thick_by_direct_absorption_percent": 0.2}, "ground_state": {"method": "r²SCAN", "program": "our DFT code", "energy_above_hull_meV_per_atom": 0, "magnetic_order_without_4f_moments": "none"}, "notes_on_the_results": {"notes": ["Every transition is moved up by 0.53 eV, which makes the least direct gap 2.88 eV, as in HSE06. That is also its band gap. The calculated cell is nearly 4 copies of a smaller one, whose bands it folds together, so the least direct gap here may be an indirect gap of that smaller cell.", "The transition across r²SCAN's least direct gap, at Γ in this cell's folded zone, is forbidden or nearly so: its Kane energy 2|p|²/m is under 0.01 eV. The first transition at that point whose mean Kane energy is 1 eV or more lies 1.01 eV higher.", "Direct absorption that is under 1 per μm, but can still matter in a thick piece, begins at the least direct gap of 2.88 eV.", "The polarisations' onsets lie close together: their spread, from where one reaches 1 per μm to where all do, is 0.02 eV.", "Up to 10 eV, the mean ε₂, smoothed by 0.1 eV, has peaks of 9.6 at 4.6 eV and 10 at 6.9 eV.", "Sunlight (AM1.5G) offers 2.6 mA/cm² above the band gap of 2.88 eV, of which a film 500 nm thick on a mirror, with no reflection at its front, absorbs 0.1. With only the radiative loss of a perfect absorber with that gap, a film's efficiency would be 0.2%."]}, "run_times": {"this_property": ["Our DFT code, HSE06 single point with band energies (16 atoms, 3×3×3 k-mesh, bands at 3 k-points): 51 s on 16 vCPUs (Intel Xeon).", "Our DFT code, r²SCAN single point with independent-particle optics (16 atoms, 4×4×4 k-mesh, 135 bands, k·p interpolation between the k-points): 64 s on 4 vCPUs (Intel Xeon).", "Our DFT code, r²SCAN single point with independent-particle optics (16 atoms, 4×4×4 k-mesh, 1 k-point for the optics, 47 empty bands): 19 s on 4 vCPUs (Intel Xeon).", "Together these used 19 vCPU-minutes."]}}